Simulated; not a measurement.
{"formula": "NdAsO4", "space_group": "I4_1/a", "property": "lattice thermal conductivity", "of": {"temperature_K": 600}, "method": {"name": "the phonons' Boltzmann equation with three-phonon, four-phonon and isotope scattering, and wave-like tunnelling between branches, on forces from r²SCAN", "program": "Our DFT code, phono3py 4.13 and FourPhonon 1.3, with our own scripts for the force constants", "known_error": "In our test of r²SCAN near 300 K on 44 crystals that are bonded in three dimensions, it lay typically 13% above single crystals' measured values and 50% above polycrystals', and one in ten was off by a factor of 2."}, "notes": ["The crystal is taken as perfectly ordered, and any mixing of its elements on one kind of site, as in a solid solution, would usually lower the conductivity, and greatly if their masses differ widely.", "The conductivity is a mean over directions, for the perfect lattice as it is at 0 K, whether or not that survives to this temperature.", "The force constants were fitted to the forces in 118 randomly displaced supercells, with Born charges found by perturbation theory in our DFT code with r²SCAN.", "The strongest bonds set the cubic forces' share, which says little of a loosely held atom.", "The carriers' medians are weighted by the heat that each mode carries, and that of the free path needn't be the product of the other two. These medians follow whichever modes still carry the heat, so more scattering can raise them.", "Branches are counted from the lowest at each wavevector.", "The phonons' mesh has 810 wavevectors, and a listed mode's share of the heat is that of all its equivalent wavevectors together. The modes nearest Γ also stand for the longer waves that the mesh misses, so their shares, and those of the lowest frequencies, depend on the mesh.", "Tunnelling between branches is in the conductivity, and is left out of the shares of the heat and of the medians.", "The 4f levels of Nd, which scatter phonons and hold heat in a real crystal, are left out.", "Wavevectors q are in the reciprocal axes of the conventional cell.", "Our tests of these vibrations against measurement had no crystal with a partly filled 4f shell in the core.", "The remaining notes are on the crystal's structure and ground state.", "Nd is calculated as trivalent, with its 4f electrons held in the core, so their moment and levels are left out. Its PAW file is pslibrary's, regenerated with an added f projector that was set by agreement with VASP.", "The gap in r²SCAN is usually too narrow, but the 4f levels that are left out, above all Pr's and Tb's, can really lie inside a wide gap, and make the real one narrower still."], "values": {"conductivity_W_per_m_K": 4.3, "conductivity_by_axis_W_per_m_K": {"a": 4.7, "b": 4.7, "c": 3.5}, "isotopically_pure_conductivity_W_per_m_K": 4.3, "conductivity_in_100_nm_grains_W_per_m_K": 3.4, "conductivity_by_axis_within_one_100_nm_grain_W_per_m_K": {"a": 3.7, "b": 3.7, "c": 2.8}, "frequency_below_which_heat_is_carried_in_100_nm_grains_cm-1": {"50%": 84, "90%": 243}, "percent_of_heat_by_the_lowest_three_branches_in_100_nm_grains": 67, "lattice_thermal_diffusivity_mm2_per_s": 1.5, "isochoric_heat_capacity_MJ_per_m3_K": 2.97, "heat_carriers": {"median_free_path_nm": 18, "median_speed_km_per_s": 3.0, "median_lifetime_ps": 4.8, "percent_of_heat_capacity_that_carries_half_the_heat": 1.0}, "frequency_below_which_heat_is_carried_cm-1": {"50%": 71, "90%": 199}, "percent_of_heat_by_frequency_cm-1": {"0 to 50": 32, "50 to 100": 38, "100 to 150": 15, "150 to 200": 6, "200 to 250": 3, "250 to 300": 2, "300 to 350": 1, "over 350": 5}, "percent_of_heat_by_branch": {"1": 26, "2": 25, "3": 23, "4": 3, "5": 4, "6": 4, "7 to 36": 15}, "modes_that_carry_the_most_heat": [{"branch": 3, "at": "q = (1/9, 0, 0)", "equivalent_wavevectors": 4, "frequency_cm-1": 45, "speed_km_per_s": 6.3, "lifetime_ps": 18, "percent_of_heat": 5.1}, {"branch": 2, "at": "q = (1/9, 0, 0)", "equivalent_wavevectors": 4, "frequency_cm-1": 25, "speed_km_per_s": 4.5, "lifetime_ps": 30, "percent_of_heat": 4.1}, {"branch": 3, "at": "q = (1/9, 0, 1/5)", "equivalent_wavevectors": 8, "frequency_cm-1": 56, "speed_km_per_s": 6.0, "lifetime_ps": 8.8, "percent_of_heat": 3.4}, {"branch": 2, "at": "q = (1/9, 0, 1/5)", "equivalent_wavevectors": 8, "frequency_cm-1": 33, "speed_km_per_s": 3.7, "lifetime_ps": 17, "percent_of_heat": 2.5}, {"branch": 1, "at": "q = (1/9, 1/9, 0)", "equivalent_wavevectors": 4, "frequency_cm-1": 29, "speed_km_per_s": 3.8, "lifetime_ps": 30, "percent_of_heat": 2.4}, {"branch": 3, "at": "q = (0, 0, 1/5)", "equivalent_wavevectors": 2, "frequency_cm-1": 33, "speed_km_per_s": 5.8, "lifetime_ps": 28, "percent_of_heat": 2.3}, {"branch": 1, "at": "q = (1/9, 0, 1/5)", "equivalent_wavevectors": 8, "frequency_cm-1": 27, "speed_km_per_s": 3.0, "lifetime_ps": 24, "percent_of_heat": 2.3}, {"branch": 3, "at": "q = (1/9, 1/9, 1/5)", "equivalent_wavevectors": 8, "frequency_cm-1": 73, "speed_km_per_s": 5.8, "lifetime_ps": 5.5, "percent_of_heat": 1.8}], "heat_capacity_weighted_anharmonic_linewidth_percent_of_frequency": 2.5, "cubic_forces_at_classical_thermal_displacements_percent_of_harmonic": 20, "four_phonon_percent_of_heat_carrying_phonons_scattering": 6, "tunnelling_percent_of_conductivity": 9}, "structure": {"origin_choice": 2, "cell": {"a": 5.121, "c": 11.634}, "sites": [["Nd", "4a", 0, 0.25, 0.125], ["As", "4b", 0, 0.25, 0.625], ["O", "16f", 0.1351, 0.004, 0.7024]], "relaxed_in": "r²SCAN", "starting_structure": "a calculated one from the Materials Project"}, "ground_state": {"method": "r²SCAN", "program": "our DFT code", "energy_above_hull_meV_per_atom": 0, "magnetic_order_without_4f_moments": "none"}, "notes_on_the_results": {"notes": ["The conductivity would be 6% higher without four-phonon scattering, and unchanged in the relaxation-time approximation.", "Our own correction for the longest sound waves, which phono3py's mesh samples poorly, gives 12% of the conductivity.", "The grains' walls are taken to scatter every phonon. The conductivity in grains includes 0.38 W/(m K) of tunnelling, which was calculated again with the walls' scattering added to the modes' widths. The values by axis within one grain include tunnelling.", "Tunnelling isn't calculated again for the mean values without four-phonon scattering and with one isotope of each element, but is held at 0.38 W/(m K).", "By the fitted force constants, the lowest optical mode at Γ is 120 cm⁻¹, moving the atoms mostly perpendicular to c, with 85% of its kinetic energy on Nd; and the lowest mode of the waves that double the cell, at the zone-boundary point q = (0, 0, 1), is 80 cm⁻¹, moving the atoms mostly perpendicular to c, with 73% of its kinetic energy on Nd, 15% on As and 12% on O. A mode can be low because its atoms are heavy, so these shares needn't show which atom is held most loosely.", "A separate calculation of its harmonic spectrum, by frozen waves, found no imaginary mode at its own wavevectors."]}, "run_times": {"this_property": ["Drawing of randomly displaced supercells: 2 s on 4 vCPUs (AMD EPYC).", "Our DFT code, r²SCAN single point, 44 runs: from 5 s (60 atoms, 6 k-points) to 16 s (60 atoms, 12 k-points) on 16 vCPUs (AMD EPYC), summing to 7.2 min.", "Our DFT code, r²SCAN single point, 78 runs: from 12 s (36 atoms, 2×2×2 k-mesh) to 28 s (48 atoms, 2×2×2 k-mesh) on 4 vCPUs (AMD EPYC), summing to 25 min.", "Our DFT code, r²SCAN DFPT permittivity and Born charges with their ground state (12 atoms, 75 k-points, 144-point k-mesh for the field's response in a reduced basis, 384-point k-mesh for the sum of the electric susceptibility): 6.0 min on 4 vCPUs (Intel Xeon Platinum 8375C).", "phono3py and FourPhonon, phonon Boltzmann transport with three-phonon scattering and randomly sampled four-phonon processes, after a fit of force constants to given forces (12 atoms, 810 three-phonon q-points): 3.2 min on 16 vCPUs (Intel Xeon).", "Together these used 4.8 vCPU-hours."]}}